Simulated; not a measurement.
{"formula": "MgMn5Se6", "space_group": "C2/m", "property": "altermagnetism and spin splitting", "method": {"name": "r²SCAN", "program": "dft", "known_error": "Its classing of a given order agreed with a second analysis for all 137 antiferromagnets in our tests, so it is as sure as the calculated order and structure."}, "notes": ["The remaining notes are on the crystal's structure and ground state.", "r²SCAN can choose the wrong magnetic order, or give one to a crystal that really has none."], "caution": "The crystal's structure or ground state is in some doubt; see the notes after the results.", "structure": {"cell": {"a": 6.657, "b": 11.522, "c": 6.656, "beta": 109.42}, "sites": [["Mg", "2a", 0, 0, 0], ["Mn", "2d", 0, 0.5, 0.5], ["Mn", "4g", 0, 0.3337, 0], ["Mn", "4h", 0, 0.1671, 0.5], ["Se", "4i", 0.2509, 0, 0.7484], ["Se", "8j", 0.2496, 0.3327, 0.7501]], "relaxed_in": "r²SCAN", "starting_structure": "a calculated one from the Alexandria database"}, "values": {"is_altermagnet": false, "largest_spin_moment_within_a_sphere_μB": 4.39}, "ground_state": {"method": "r²SCAN", "program": "dft", "energy_above_hull_meV_per_atom": 39, "magnetic_order": "antiferromagnetic"}, "notes_on_the_results": {"notes": ["In the calculated order, spins are opposed in half of the Mn1–Mn2 pairs at 3.84 Å and in 2/3 of the Mn1–Mn3 pairs at 3.84 Å. An element's sites are numbered as they come in the structure. The real crystal's pattern can be another.", "It isn't an altermagnet, since a translation takes one spin's atoms to the other's, which makes the two spins' bands the same at every k-point. None of the orders that were searched is one.", "The remaining notes are on the crystal's structure and ground state.", "In its magnetic order, a distortion shifts atoms by up to 0.02 Å, which is averaged out in the structure that is given.", "Without a U, the gap in r²SCAN of a compound with moments on an open d shell can be several times too narrow."]}}